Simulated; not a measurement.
{"formula": "Sr2Si", "space_group": "Pnma", "property": "shifts of the vibrations at Γ with pressure", "method": {"name": "harmonic modes at Γ, from force constants by perturbation theory in r²SCAN, in cells with 2% less and more volume, with the shape and atoms relaxed", "program": "The DFT code, with our own scripts for the modes and their slopes", "known_error": "In our tests on 14 insulators without moments, half of 62 measured slopes, all under 10 cm⁻¹ per GPa, were met within 0.4, and nine in ten within 1.1."}, "notes": ["A Grüneisen parameter is −d ln ν/d ln V, and a slope is that times the frequency over the bulk modulus, both at zero pressure and 0 K.", "In our tests, two codes' Grüneisen parameters differed by up to 0.15 for lines above 170 cm⁻¹, and mostly by up to 0.4 for those from 90 to 150, and none under 90 was compared. For a line near 90 cm⁻¹ that pressure softens fast, they were −5.9 and −4.4.", "Polar modes are taken at their transverse frequencies."], "values": {"highest_mode_slope_cm-1_per_GPa": 9.4, "highest_mode_gruneisen_parameter": 1.22, "least_gruneisen_parameter_of_modes_from_50_cm-1": 0.2, "modes": [{"frequency_cm-1": 61, "symmetry": "Au", "allowed_in": "neither Raman nor infrared", "gruneisen_parameter": 1.6, "slope_cm-1_per_GPa": 3.2, "kinetic_energy_and_motion": "Sr 89%"}, {"frequency_cm-1": 61, "symmetry": "B1u", "allowed_in": "infrared", "gruneisen_parameter": 2.0, "slope_cm-1_per_GPa": 3.9, "kinetic_energy_and_motion": "Sr 94%"}, {"frequency_cm-1": 64, "symmetry": "B3u", "allowed_in": "infrared", "gruneisen_parameter": 2.0, "slope_cm-1_per_GPa": 4.3, "kinetic_energy_and_motion": "Sr 95%"}, {"frequency_cm-1": 67, "symmetry": "B1g", "allowed_in": "Raman", "gruneisen_parameter": 1.8, "slope_cm-1_per_GPa": 3.9, "kinetic_energy_and_motion": "Sr 96%"}, {"frequency_cm-1": 67, "symmetry": "Ag", "allowed_in": "Raman", "gruneisen_parameter": 1.6, "slope_cm-1_per_GPa": 3.4, "kinetic_energy_and_motion": "Sr 95%"}, {"frequency_cm-1": 77, "symmetry": "Ag", "allowed_in": "Raman", "gruneisen_parameter": 0.2, "slope_cm-1_per_GPa": 0.6, "kinetic_energy_and_motion": "Sr 99%"}, {"frequency_cm-1": 79, "symmetry": "B2g", "allowed_in": "Raman", "gruneisen_parameter": 1.7, "slope_cm-1_per_GPa": 4.4, "kinetic_energy_and_motion": "Sr 100%"}, {"frequency_cm-1": 84, "symmetry": "B3g", "allowed_in": "Raman", "gruneisen_parameter": 0.8, "slope_cm-1_per_GPa": 2.2, "kinetic_energy_and_motion": "Sr 97%"}, {"frequency_cm-1": 91, "symmetry": "Au", "allowed_in": "neither Raman nor infrared", "gruneisen_parameter": 1.1, "slope_cm-1_per_GPa": 3.1, "kinetic_energy_and_motion": "Sr 89%"}, {"frequency_cm-1": 98, "symmetry": "Ag", "allowed_in": "Raman", "gruneisen_parameter": 0.7, "slope_cm-1_per_GPa": 2.3, "kinetic_energy_and_motion": "Sr 91%"}, {"frequency_cm-1": 99, "symmetry": "B3u", "allowed_in": "infrared", "gruneisen_parameter": 1.3, "slope_cm-1_per_GPa": 4.3, "kinetic_energy_and_motion": "Sr 97%"}, {"frequency_cm-1": 101, "symmetry": "B2u", "allowed_in": "infrared", "gruneisen_parameter": 1.7, "slope_cm-1_per_GPa": 5.8, "kinetic_energy_and_motion": "Sr 87%"}, {"frequency_cm-1": 104, "symmetry": "B2g", "allowed_in": "Raman", "gruneisen_parameter": 0.8, "slope_cm-1_per_GPa": 2.8, "kinetic_energy_and_motion": "Sr 99%"}, {"frequency_cm-1": 105, "symmetry": "B3g", "allowed_in": "Raman", "gruneisen_parameter": 0.8, "slope_cm-1_per_GPa": 2.8, "kinetic_energy_and_motion": "Sr 82%, Si 18%"}, {"frequency_cm-1": 111, "symmetry": "B2g", "allowed_in": "Raman", "gruneisen_parameter": 0.7, "slope_cm-1_per_GPa": 2.5, "kinetic_energy_and_motion": "Sr 98%"}, {"frequency_cm-1": 117, "symmetry": "B1u", "allowed_in": "infrared", "gruneisen_parameter": 0.8, "slope_cm-1_per_GPa": 3.0, "kinetic_energy_and_motion": "Sr 92%"}, {"frequency_cm-1": 127, "symmetry": "B1g", "allowed_in": "Raman", "gruneisen_parameter": 0.3, "slope_cm-1_per_GPa": 1.3, "kinetic_energy_and_motion": "Sr 85%, Si 15%"}, {"frequency_cm-1": 130, "symmetry": "B3u", "allowed_in": "infrared", "gruneisen_parameter": 1.0, "slope_cm-1_per_GPa": 4.4, "kinetic_energy_and_motion": "Sr 98%"}, {"frequency_cm-1": 130, "symmetry": "Ag", "allowed_in": "Raman", "gruneisen_parameter": 0.7, "slope_cm-1_per_GPa": 3.0, "kinetic_energy_and_motion": "Sr 99%"}, {"frequency_cm-1": 136, "symmetry": "B1u", "allowed_in": "infrared", "gruneisen_parameter": 0.8, "slope_cm-1_per_GPa": 3.8, "kinetic_energy_and_motion": "Sr 100%"}, {"frequency_cm-1": 139, "symmetry": "B2g", "allowed_in": "Raman", "gruneisen_parameter": 1.0, "slope_cm-1_per_GPa": 4.7, "kinetic_energy_and_motion": "Sr 97%"}, {"frequency_cm-1": 166, "symmetry": "B3u", "allowed_in": "infrared", "gruneisen_parameter": 1.2, "slope_cm-1_per_GPa": 6.7, "kinetic_energy_and_motion": "Si 80%, Sr 20%; stretches Sr–Si"}, {"frequency_cm-1": 175, "symmetry": "B1u", "allowed_in": "infrared", "gruneisen_parameter": 1.22, "slope_cm-1_per_GPa": 7.0, "kinetic_energy_and_motion": "Si 90%; stretches Sr–Si"}, {"frequency_cm-1": 179, "symmetry": "Ag", "allowed_in": "Raman", "gruneisen_parameter": 1.01, "slope_cm-1_per_GPa": 5.9, "kinetic_energy_and_motion": "Si 97%; stretches Sr–Si"}, {"frequency_cm-1": 184, "symmetry": "B2u", "allowed_in": "infrared", "gruneisen_parameter": 1.74, "slope_cm-1_per_GPa": 10.5, "kinetic_energy_and_motion": "Si 73%, Sr 27%; stretches Sr–Si"}, {"frequency_cm-1": 187, "symmetry": "Au", "allowed_in": "neither Raman nor infrared", "gruneisen_parameter": 1.86, "slope_cm-1_per_GPa": 11.4, "kinetic_energy_and_motion": "Si 78%, Sr 22%; stretches Sr–Si"}, {"frequency_cm-1": 190, "symmetry": "B1g", "allowed_in": "Raman", "gruneisen_parameter": 1.88, "slope_cm-1_per_GPa": 11.7, "kinetic_energy_and_motion": "Si 81%, Sr 19%; stretches Sr–Si"}, {"frequency_cm-1": 191, "symmetry": "B3g", "allowed_in": "Raman", "gruneisen_parameter": 1.85, "slope_cm-1_per_GPa": 11.6, "kinetic_energy_and_motion": "Si 80%, Sr 20%; stretches Sr–Si"}, {"frequency_cm-1": 203, "symmetry": "B2g", "allowed_in": "Raman", "gruneisen_parameter": 0.98, "slope_cm-1_per_GPa": 6.5, "kinetic_energy_and_motion": "Si 98%; stretches Sr–Si"}, {"frequency_cm-1": 205, "symmetry": "B1u", "allowed_in": "infrared", "gruneisen_parameter": 1.72, "slope_cm-1_per_GPa": 11.6, "kinetic_energy_and_motion": "Si 82%, Sr 18%; stretches Sr–Si"}, {"frequency_cm-1": 213, "symmetry": "Ag", "allowed_in": "Raman", "gruneisen_parameter": 1.68, "slope_cm-1_per_GPa": 11.8, "kinetic_energy_and_motion": "Si 87%; stretches Sr–Si"}, {"frequency_cm-1": 234, "symmetry": "B2g", "allowed_in": "Raman", "gruneisen_parameter": 1.23, "slope_cm-1_per_GPa": 9.4, "kinetic_energy_and_motion": "Si 96%; stretches Sr–Si"}, {"frequency_cm-1": 235, "symmetry": "B3u", "allowed_in": "infrared", "gruneisen_parameter": 1.22, "slope_cm-1_per_GPa": 9.4, "kinetic_energy_and_motion": "Si 96%; stretches Sr–Si"}], "bulk_modulus_GPa": 30, "percent_change_of_axes_for_1_percent_of_volume": {"a": 0.43, "b": 0.29, "c": 0.28}}, "structure": {"cell": {"a": 8.132, "b": 5.142, "c": 9.58}, "sites": [["Sr", "4c", 0.0187, 0.25, 0.1739], ["Sr", "4c", 0.1506, 0.25, 0.5785], ["Si", "4c", 0.2532, 0.25, 0.8985]], "relaxed_in": "r²SCAN", "starting_structure": "a measured one from the Crystallography Open Database"}, "ground_state": {"method": "r²SCAN", "program": "dft", "energy_above_hull_meV_per_atom": 0, "magnetic_order": "none"}, "notes_on_the_results": {"notes": ["A separate calculation of its harmonic spectrum, by frozen waves, found no imaginary mode at its own wavevectors.", "The remaining notes are on the crystal's structure and ground state.", "At its size, the gap in r²SCAN is typically 20 to 40% too narrow, by our tests, and can be under half the real one."]}, "run_times": {"this_property": ["r²SCAN relaxation in a fixed cell, 6 runs (12 atoms, 108 k-points): from 6 s (1 step) to 11 s (3 steps) on 16 vCPUs (AMD EPYC), summing to 51 s.", "r²SCAN DFPT Γ-point phonons with their ground state, 3 runs (12 atoms, 108 k-points): 42 to 47 s each on 16 vCPUs (AMD EPYC), summing to 2.2 min.", "Together these used 50 vCPU-minutes."]}}